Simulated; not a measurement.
{"material": "amorphous H₄₆Si₃₀N₁₄O₁₀ at 1.978 g/cm³", "nominal_atomic_percent": {"H": 46.0, "N": 14.0, "O": 10.0, "Si": 30.0}, "how_its_cells_were_made": "Learned potentials (NEPs) cooled 6 melts of about 150 atoms (starting temperature 2900 to 3500 K) at 6.4 to 31 K/ps, at the stated density. Of several coolings of each, the amorphous one of lowest energy was annealed by the learned potential PET-MAD. The amorphous ones were 6 from the NEP fitted to PBEsol. VASP, in r²SCAN+rVV10 without spin, then relaxed each glass's atoms at 0 K. Springs hindered gas molecules from forming while it was hot, and O from bonding to C or H. The density is an input. So fast a quench leaves far more dangling bonds than a real film has, and the composition may really crystallise or unmix.", "remarks": ["Some of these results are doubtful; see the notes after them."], "cell": "Number 6 of 6. One cell's values scatter about the glass's.", "atoms_in_the_cell": {"H": 69, "N": 21, "O": 15, "Si": 45}, "structure": {"method": "A learned potential's quench, last relaxed in r²SCAN+rVV10 by our DFT code.", "cubic_cell_side_angstrom": 11.617, "positions_angstrom": {"H": [[4.08, 1.13, 9.31], [1.54, 8.03, 11.14], [8.3, 7.47, 0.29], [10.61, 8.47, 0.86], [4.05, 10.18, 5.42], [1.96, 9.17, 9.0], [8.43, 4.24, 5.64], [8.39, 2.62, 3.76], [1.55, 3.59, 6.7], [9.58, 2.62, 7.9], [7.34, 5.95, 10.19], [9.12, 2.1, 0.45], [0.85, 3.32, 3.5], [8.7, 8.59, 2.34], [10.45, 1.82, 4.25], [3.43, 5.73, 11.04], [7.3, 3.52, 1.83], [7.42, 6.02, 2.08], [0.01, 1.62, 6.34], [9.5, 10.82, 10.3], [6.21, 0.04, 10.28], [10.67, 0.9, 9.01], [3.19, 9.21, 7.54], [10.38, 4.4, 6.45], [0.05, 10.45, 9.43], [11.16, 5.22, 3.71], [2.28, 4.94, 8.71], [6.78, 2.17, 0.03], [5.41, 6.08, 9.75], [11.57, 1.39, 2.2], [6.54, 4.56, 11.43], [9.5, 6.47, 6.4], [0.11, 6.15, 10.99], [5.33, 5.8, 0.96], [4.28, 7.98, 10.72], [10.24, 8.83, 3.9], [7.7, 0.7, 1.27], [8.26, 0.72, 8.87], [5.18, 9.97, 0.03], [5.56, 9.65, 7.12], [11.54, 6.24, 5.52], [7.89, 8.35, 10.04], [3.08, 9.41, 0.38], [11.4, 7.52, 3.95], [4.19, 10.53, 9.53], [2.21, 11.51, 9.43], [9.32, 1.05, 6.2], [11.18, 6.44, 7.88], [10.28, 6.38, 1.76], [9.42, 8.08, 8.32], [9.12, 7.04, 4.09], [1.32, 5.55, 1.82], [11.29, 8.14, 9.69], [0.83, 0.71, 11.39], [7.96, 9.88, 0.43], [4.26, 2.85, 4.54], [5.13, 0.99, 5.5], [7.38, 1.96, 5.75], [1.42, 4.3, 10.69], [6.22, 7.77, 8.41], [3.22, 1.04, 11.11], [0.52, 10.22, 0.19], [7.5, 9.78, 8.16], [9.63, 6.71, 10.13], [8.92, 4.84, 2.99], [3.78, 11.61, 7.04], [4.4, 5.6, 7.85], [5.25, 0.65, 0.8], [2.39, 11.6, 1.46]], "N": [[3.92, 5.04, 5.46], [6.35, 8.93, 4.37], [7.05, 6.47, 5.6], [2.25, 6.7, 4.02], [6.28, 4.14, 4.16], [1.97, 2.61, 1.21], [3.59, 4.59, 2.65], [6.03, 1.61, 3.1], [1.25, 8.75, 2.19], [3.92, 3.02, 7.58], [6.19, 8.24, 1.63], [5.23, 6.49, 3.51], [11.31, 8.66, 6.67], [11.02, 10.99, 5.03], [8.56, 8.83, 5.97], [1.98, 6.78, 6.92], [1.29, 10.93, 7.09], [1.66, 9.25, 4.85], [10.87, 3.79, 1.54], [3.86, 9.35, 2.94], [4.38, 7.64, 5.83]], "O": [[11.36, 4.28, 8.75], [3.24, 7.11, 1.5], [4.49, 3.24, 0.42], [6.08, 1.23, 7.79], [9.72, 10.57, 7.75], [8.85, 4.96, 8.47], [7.05, 11.1, 6.01], [1.56, 2.42, 9.0], [6.18, 4.18, 6.84], [9.16, 4.43, 11.1], [5.66, 3.09, 9.63], [8.55, 10.67, 3.93], [11.13, 2.65, 10.73], [10.73, 10.58, 2.26], [6.22, 10.7, 2.46]], "Si": [[3.54, 3.11, 1.75], [7.05, 4.74, 5.58], [2.89, 8.69, 1.64], [11.57, 9.5, 1.33], [9.72, 9.04, 7.25], [2.26, 2.56, 7.5], [2.58, 5.96, 2.48], [7.61, 9.92, 5.06], [10.6, 1.0, 5.47], [5.59, 9.3, 2.84], [2.45, 0.5, 6.51], [6.04, 6.56, 1.98], [8.6, 7.18, 5.47], [0.73, 7.23, 10.19], [6.85, 8.89, 9.15], [0.51, 9.98, 5.91], [10.02, 3.23, 0.16], [2.31, 6.42, 8.62], [2.09, 1.04, 0.44], [8.74, 5.55, 9.99], [7.07, 2.97, 3.19], [4.57, 4.47, 6.96], [5.78, 7.38, 4.87], [5.9, 3.27, 11.23], [4.09, 6.66, 10.08], [7.84, 8.59, 1.14], [0.26, 7.01, 6.73], [6.42, 0.96, 6.22], [9.53, 11.59, 9.03], [5.47, 10.37, 10.26], [10.03, 4.02, 7.84], [0.61, 3.44, 9.83], [2.93, 10.21, 4.13], [10.12, 10.27, 3.75], [10.3, 5.1, 2.51], [6.33, 0.54, 1.8], [4.31, 1.81, 3.48], [3.05, 6.55, 5.57], [4.95, 2.07, 8.6], [0.52, 2.76, 2.17], [4.28, 9.16, 6.58], [4.72, 4.87, 3.93], [1.14, 8.01, 3.77], [1.36, 10.51, 8.77], [2.37, 0.73, 4.16]]}}, "density": {"method": "It's an input.", "g_per_cm3": 1.98}, "pressure": {"method": "The static pressure at that density, in r²SCAN+rVV10 by our DFT code.", "known_error": "It was within 1.5 GPa of VASP's in 19 films. It depends on the quench, and isn't a prediction of a deposited film's stress.", "gpa": 3.4}, "thermal_conductivity": {"method": "Calculated by the harmonic theory of Allen and Feldman, in r²SCAN+rVV10 without spin, by our plane-wave PAW DFT code. That relaxed the cell's atoms again at its volume, to 0.003 eV/Å, and found its force constants by perturbation theory, at 500 eV and the k-point (¼, ¼, ¼). They were interpolated to 4×4×4 wavevectors, with the long-ranged forces of the Born charges. A mode's diffusivity sums its couplings to the others by the heat flux, and we gave that sum's delta function a Gaussian's standard deviation of 1.6 meV, which is four spacings of the lower half of the modes. The modes have Bose–Einstein statistics, and the structure is frozen at every temperature. Anharmonicity, the long free paths of sound waves, any electrons' heat and a film's interfaces are left out.", "known_error": "It failed its check, and can read far too low. For 17 films of silicon nitride, silicon and carbon at room temperature, it gave a median 0.7 of the measured value, and 0.4 to 1.0 for eight in ten. It told them apart no better than one constant does. Hydrogenated silicon came out at a third of the measured value, and a bulk diamond-like carbon at under a tenth. Three carbon films read 0.8 to 1.5 at room temperature, and 0.4 to 0.9 at 100 K.", "at_300_k_w_per_m_k": 0.512, "along_x_y_and_z_at_300_k_w_per_m_k": [0.568, 0.527, 0.442], "by_temperature_w_per_m_k": {"100 K": 0.272, "150 K": 0.359, "200 K": 0.421, "250 K": 0.471, "300 K": 0.512, "400 K": 0.576, "500 K": 0.619, "600 K": 0.648}}, "dielectric_response": {"method": "Perturbation theory in r²SCAN+rVV10 by our DFT code, on a shifted 2×2×2 mesh, with the ions' part from the harmonic modes at Γ. One soft mode can dominate that part in a cell.", "known_error": "These weren't checked against measurements, and defect levels in a quenched cell's gap can inflate them. In 16 cells the electronic constant was a median 7% above that of a method in VASP, and the static one 11%.", "electronic_dielectric_constant": 3.45, "static_dielectric_constant": 5.36, "mean_born_charges_e": {"H": -0.42, "N": -2.33, "O": -1.92, "Si": 2.37}}, "notes_on_the_results": {"remarks": ["The cells together hold free molecules, which a real film might lose: 1 H6Si2."]}, "run_times": ["r²SCAN+rVV10 relaxation, perturbation theory with a field and Allen–Feldman sums in our DFT code (150 atoms): 1,888 s on 16 vCPUs (AMD EPYC)."]}